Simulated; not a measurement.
{"formula": "Y5Al3C4", "space_group": "P4/mbm", "property": "Bader charges", "method": {"name": "r²SCAN, with Bader's analysis of the density", "program": "our DFT code", "known_error": "In our tests on over 100 crystals, our DFT code's and VASP's mean charges of an element differed by 0.01 e in the median, and by about 0.3 e at most, in perchlorates, where our DFT code's match a calculation with all the electrons."}, "notes": ["Sites are numbered by element in the order of the structure's list, and are given only where an element's atoms differ by 0.05 e or more.", "A Bader charge is not an oxidation state: in a salt it's usually smaller, and in an alloy it also counts how the atoms share the space.", "Our own script averages the atoms' charges, and gives any maximum of the density on a bond between two like atoms of a non-metal or metalloid to those atoms.", "Electrons between the atoms, as in an electride, count as an atom's unless the density has a maximum there."], "structure": {"cell": {"a": 10.904, "c": 3.514}, "sites": [["Y", "2c", 0, 0.5, 0.5], ["Y", "8i", 0.0504, 0.2293, 0], ["Al", "2b", 0, 0, 0.5], ["Al", "4h", 0.2043, 0.7043, 0.5], ["C", "4g", 0.1329, 0.6329, 0], ["C", "4h", 0.3378, 0.8378, 0.5]], "relaxed_in": "r²SCAN", "starting_structure": "a calculated one from the Materials Project"}, "values": {"mean_charges_e": {"Y": 1.69, "Al": 0.65, "C": -2.6}, "charges_of_unlike_sites_e": {"Y1": 1.83, "Y2": 1.66, "Al1": -1.85, "Al2": 1.9, "C1": -2.7, "C2": -2.5}, "mean_basin_volumes_Å3": {"Y": 15.2, "Al": 16.8, "C": 20.7}}, "ground_state": {"method": "r²SCAN", "program": "our DFT code", "energy_above_hull_meV_per_atom": 10, "magnetic_order": "none"}, "run_times": {"this_property": ["Our DFT code, r²SCAN single point with Bader charges (24 atoms, 224 k-points): 17 s on 16 vCPUs (AMD EPYC)."]}}